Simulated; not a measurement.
{"formula": "ZnAlAsS", "space_group": "R3m", "property": "effective masses", "method": {"name": "r²SCAN without spin–orbit coupling or phonons, as the bare bands' conductivity masses, averaged over each edge's carriers at 300 K", "program": "The DFT code and BoltzTraP2 26.3.1", "known_error": "In our tests against HSE06 with spin–orbit coupling, r²SCAN's mean masses were 8% off for the electrons of 12 semiconductors and 13% off for the holes of nine, which were mostly too light."}, "notes": ["A carrier's mass is the harmonic mean over directions.", "The distance to the next band is the least at one k-point, among the states within 0.1 eV of the edge.", "Spin–orbit coupling splits a degenerate valence top, and can make the holes' density-of-states mass lighter.", "The remaining notes are on the crystal's structure and ground state.", "The gap in r²SCAN is typically 20 to 30% too narrow, by our tests."], "structure": {"cell": {"a": 3.932, "c": 19.067}, "sites": [["Zn", "3a", 0, 0, 0], ["Al", "3a", 0, 0, 0.4972], ["As", "3a", 0, 0, 0.8733], ["S", "3a", 0, 0, 0.3762]], "relaxed_in": "r²SCAN", "starting_structure": "a calculated one from the Alexandria database"}, "values": {"electron_mass_mₑ": 0.21, "electron_masses_by_direction_mₑ": {"in the ab plane": 0.22, "along c": 0.2}, "electron_density_of_states_mass_mₑ": 0.2, "effective_density_of_conduction_states_at_300_K_per_cm3": 2.3e+18, "conduction_bottom_at": "Γ", "distance_to_the_next_conduction_band_eV": 1.5, "hole_mass_mₑ": 0.54, "hole_masses_by_direction_mₑ": {"in the ab plane": 0.39, "along c": 2.4}, "hole_density_of_states_mass_mₑ": 1.3, "effective_density_of_valence_states_at_300_K_per_cm3": 3.7e+19, "valence_top_at": "Γ", "distance_to_the_next_valence_band_eV": 0.0}, "ground_state": {"method": "r²SCAN", "program": "dft", "energy_above_hull_meV_per_atom": 3, "magnetic_order": "none"}, "notes_on_the_results": {"notes": ["Two bands meet at the valence top."]}, "run_times": {"this_property": ["r²SCAN single point with band energies, 7 runs (4 atoms, 108 k-points): from 2 s (bands at 1 k-point) to 6 s (bands at 320 k-points) on 4 vCPUs (AMD EPYC), summing to 34 s.", "BoltzTraP2, band interpolation and Boltzmann transport (4 atoms, 3 bands, 434 irreducible k-points): 34 s on 4 vCPUs (AMD EPYC).", "Together these used 4.5 vCPU-minutes."]}}